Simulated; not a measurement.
{"formula": "CaLa2Y", "space_group": "R-3m", "property": "orbital make-up of the electronic states", "method": {"name": "r²SCAN, with Löwdin's projections of the states", "program": "our DFT code", "known_error": "In our tests on 61 crystals, our DFT code and VASP agreed within 0.05 eV on a centre and 1 point on a share nine times in ten, but another choice of orbitals often changes a share by 10 to 60% of itself, and typically moves a centre by 0.1 eV, or by 0.3 for an early metal's d and 0.7 for a metal's p."}, "notes": ["Our DFT code projects the states on free atoms' orbitals, made orthogonal by Löwdin's method, and our own script averages over energy, so counts and shares are approximate."], "caution": "Some of these results are doubtful; see the notes after them.", "structure": {"cell": {"a": 3.753, "c": 37.357}, "sites": [["Ca", "3a", 0, 0, 0], ["La", "6c", 0, 0, 0.2463], ["Y", "3b", 0, 0, 0.5]], "relaxed_in": "r²SCAN", "starting_structure": "a calculated one from the Alexandria database"}, "values": {"filled_shells": null, "shares_at_the_fermi_level_percent": null}, "ground_state": {"method": "r²SCAN", "program": "our DFT code", "energy_above_hull_meV_per_atom": 40, "magnetic_order": "antiferromagnetic"}, "notes_on_the_results": {"notes": ["A run for this analysis departs from the ground state's: a moment differs by 0.16 μB. So one of the two isn't converged, or they are in different states. For that reason its figures, which follow, don't count as the crystal's values. Filled states per atom, of the shells that this analysis covers, with their centre, and in brackets their mean energies around the 10% and the 90% mark: La 5d, 2.5 electrons at −0.83 eV (−1.73 to −0.16); La 4f, 0.1 electrons at −0.47 eV (−1.18 to −0.06); Y 4d, 1.8 electrons at −0.74 eV (−1.66 to −0.18). Energies are from the Fermi level, and states are counted down to −12 eV, or −17 for La 5d and Y 4d. A shell may have gaps between its marks, and a little weight in a distant band can pull either one far out. The d shells of La and Y are wide enough to take in part of their neighbours' states, so their counts can be too high. The f shell of La is empty in the free atom, so what is counted in it is mixed in from other states, and depends much on the projection.", "A run for this analysis departs from the ground state's: a moment differs by 0.16 μB. So one of the two isn't converged, or they are in different states. For that reason its figures, which follow, don't count as the crystal's values. States at the Fermi level, per eV and per atom of each element: Ca 3d 0.585, La 5d 1.112, La 4f 0.097 and Y 4d 0.679. So the states there are 14% Ca 3d, 54% La 5d, 5% La 4f, 16% Y 4d and 11% in other orbitals. The d shells of Ca, La and Y are wide enough to take in part of their neighbours' states, so their shares can be too high. The f shell of La is empty in the free atom, so its share depends much on the projection. All the states, of both spins, per eV and atom: 1.034 at the Fermi level. Below it they average 1.387 over 0.3 eV and 1.306 over 1.5 eV, and above it 1.240 and 1.787. Within 1.5 eV of the Fermi level, and averaged over about 0.1 eV, that density is highest (2.31) at +1.20 eV. It is lowest (0.85) at the lower end of that range.", "The remaining notes are on the crystal's structure and ground state.", "DFT often gives a metal weak moments that the real one lacks, so this one's may not be real.", "In its magnetic order, a distortion shifts atoms by up to 0.01 Å, which is averaged out in the structure that is given."]}, "run_times": {"this_property": ["Our DFT code, r²SCAN single point with density of states, 8 runs (8 atoms, 3,240-point k-mesh for the density of states, spin-polarised): from 4.2 min (600 k-points) to 13 min (2,025 k-points) on 16 vCPUs (AMD EPYC), summing to 58 min.", "Of these, the runs added for the analysis of the shells (methods run: r²SCAN) used 7.7 vCPU-hours.", "Of these, the runs added for the analysis of the Fermi level (methods run: r²SCAN) used 7.8 vCPU-hours.", "A calculation may also rest on runs that weren't added for it."]}}